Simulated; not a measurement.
{"material": "NbIr₃ on AlSb(110)", "family": "metallic compounds on III–V and II–VI semiconductors", "design": {"semiconductor": "AlSb", "face": "(110)", "contact": "NbIr3"}, "name": "NbIr₃ on AlSb(110)", "semiconductor": "AlSb", "semiconductor_face": "(110)", "contact": "NbIr3", "contact_structure": "relaxed from COD 1538111", "contact_space_group": "Pm-3m", "spin": "none, so any magnetic order is left out", "terminating_element": null, "segregated_element": null, "method": "Periodic cells of alternating semiconductor and contact, each with two interfaces and its own orientation of the contact, which takes the strain. The learned potential PET-MAD chose each cell's endings and arrangement. Our DFT code then relaxed all but the semiconductor's middle in r²SCAN (PAW, 480 eV). A barrier joins r²SCAN's Fermi level to the bulk's HSE06 band edges through the electrostatic potential in that middle, with spin–orbit coupling in the valence edge. It and the interface energy are means of the cell's two interfaces. The interface energy is against the bulk semiconductor and the strained contact, whose strain energy is the learned potential's, at the chemical potentials given, which are in the middle of any range that is left free, and against the pure element for any added atoms. That with no reservoir has each cell at the potentials that favour it least, of those that the two crystals allow. A relaxation has settled once its forces are under 0.12 eV/Å and the next step promises under 0.03 eV, or once they are under 0.35 eV/Å and two steps have gained under 0.03 eV.", "check_against_measurements": {"summary": "This method failed its comparison with measurements on such contacts. Against 47 published barriers of cleanly laid contacts on III–V crystals, nearly all pure metals and two on an antimony-covered face, it was 0.30 eV off (root mean square), and 0.19 eV too low on average. The difference between two contacts on one crystal was 0.22 eV off, which is worse than the 0.17 eV of predicting none, though the difference between two semiconductors under one metal did beat that. These compounds, the ordered alloys and interface energies are unchecked. So these values are this method's, and aren't known to be a real contact's.", "properties": {}}, "notes": ["with one cell, the barrier is that of the arrangement found, and another search could give a different one", "every interface is clean and at 0 K; the search lets the outer 3 to 4 Å of each crystal mix, which for a reactive metal can take up most or all of the contact, as that may be only 11 Å thick", "the search is short and can miss the lowest arrangement, and the barriers have no image lowering or band bending", "the k-mesh is shifted to leave out the zone's centre, so states at a band's very edge aren't sampled; a negative barrier means that the Fermi level lies in the band, and its size is rough", "VASP supplied the band edges' small steps from the k-mesh to the true extrema, and the spin–orbit shift"], "electron_barrier_eV": 1.06, "hole_barrier_eV": 0.51, "hse06_band_gap_eV": 1.57, "interface_energy_J_per_m2": 1.02, "interface_energy_with_no_reservoir_J_per_m2": 1.36, "values_are": "means over the cells", "cells_without_a_result": 0, "barrier_standard_error_eV": 0.14, "barrier_standard_error_is": "from the 0.14 eV by which such a contact's cells usually scatter", "chemical_potentials_against_the_elements_eV": {"Al": -0.27, "Sb": -0.27, "Nb": -1.35, "Ir": -0.45}, "cells": [{"contact_face": "(110)", "contact_strains_percent": [-2.9, -2.9], "area_angstrom2": 81.0, "formula": "Al41Ir55Nb16Sb42", "electron_barrier_eV": 1.06, "hole_barrier_eV": 0.51, "interface_energy_J_per_m2": 1.02, "rough_electron_barriers_at_the_semiconductors_upper_and_lower_faces_from_the_field_in_its_middle_eV": [0.98, 1.15], "k_mesh": [4, 4, 1], "largest_force_eV_per_angstrom": 0.083, "relaxation_settled": true, "thickest_mixed_layer_angstrom": 0.3, "contact_atoms": 71, "contact_atoms_over_3.6_angstrom_from_the_semiconductors": 41, "structure_from_the_learned_potential": {"lattice_angstrom": [[4.37, 6.18, 0.0], [-8.74, 6.18, 0.0], [-2.003, -0.955, 41.574]], "species": ["Ir", "Ir", "Ir", "Ir", "Ir", "Ir", "Ir", "Ir", "Nb", "Nb", "Ir", "Nb", "Ir", "Nb", "Ir", "Ir", "Al", "Ir", "Ir", "Ir", "Ir", "Ir", "Ir", "Ir", "Al", "Al", "Al", "Sb", "Sb", "Sb", "Al", "Sb", "Sb", "Sb", "Al", "Sb", "Al", "Al", "Sb", "Al", "Al", "Sb", "Sb", "Sb", "Al", "Al", "Al", "Al", "Sb", "Sb", "Sb", "Al", "Al", "Al", "Sb", "Sb", "Sb", "Al", "Al", "Al", "Sb", "Sb", "Sb", "Al", "Al", "Al", "Sb", "Sb", "Sb", "Al", "Al", "Al", "Sb", "Sb", "Sb", "Al", "Al", "Al", "Sb", "Sb", "Sb", "Sb", "Al", "Al", "Sb", "Al", "Sb", "Sb", "Sb", "Al", "Al", "Al", "Sb", "Sb", "Sb", "Al", "Sb", "Sb", "Sb", "Al", "Sb", "Sb", "Al", "Al", "Al", "Al", "Ir", "Ir", "Ir", "Ir", "Ir", "Ir", "Ir", "Ir", "Nb", "Ir", "Ir", "Nb", "Ir", "Ir", "Nb", "Nb", "Ir", "Ir", "Ir", "Ir", "Ir", "Ir", "Ir", "Ir", "Nb", "Nb", "Nb", "Nb", "Ir", "Ir", "Ir", "Ir", "Ir", "Ir", "Ir", "Ir", "Ir", "Ir", "Ir", "Ir", "Nb", "Nb", "Nb", "Nb", "Ir", "Ir", "Ir", "Ir"], "cartesian_positions_angstrom": [[1.835, 2.817, -17.267], [4.02, 5.936, -17.258], [1.853, 7.482, -17.222], [-2.553, 5.911, -17.185], [-2.524, 10.561, -17.208], [-0.352, 9.031, -17.187], [-0.347, 4.349, -17.189], [-4.732, 7.462, -17.178], [-0.354, 6.699, -15.89], [-4.645, 9.836, -15.883], [1.848, 5.154, -15.866], [-6.937, 6.601, -15.779], [-0.32, 2.034, -15.829], [-2.53, 3.623, -15.781], [-2.546, 8.224, -15.797], [-4.737, 5.165, -15.79], [1.796, 2.975, -14.63], [1.819, 7.449, -14.443], [3.955, 5.879, -14.419], [-0.351, 9.006, -14.344], [-4.885, 7.619, -14.342], [-2.532, 10.505, -14.32], [-0.295, 4.375, -14.308], [-2.612, 5.966, -14.277], [-0.229, 1.924, -13.309], [-0.455, 6.708, -13.186], [-4.906, 5.308, -13.144], [-2.471, 3.562, -12.788], [-2.745, 8.355, -12.755], [1.903, 5.303, -12.746], [-3.51, 11.652, -12.375], [-6.432, 7.801, -12.083], [0.157, 7.104, -10.713], [-4.558, 4.815, -10.086], [-2.059, 9.052, -9.938], [-4.194, 10.794, -9.892], [-2.497, 3.137, -9.892], [-6.44, 9.382, -9.869], [-0.069, 4.502, -9.6], [-4.426, 6.136, -7.725], [-8.695, 6.191, -7.696], [-6.537, 7.773, -7.689], [-2.155, 1.573, -7.661], [-2.224, 7.678, -7.633], [0.005, 6.212, -7.547], [-2.185, 9.27, -5.463], [-6.555, 9.27, -5.463], [-2.185, 3.09, -5.463], [-4.37, 4.635, -5.463], [-4.37, 10.816, -5.463], [0.0, 4.635, -5.463], [-4.37, 6.18, -3.278], [-4.37, 12.361, -3.278], [0.0, 6.18, -3.278], [-2.185, 7.725, -3.278], [-6.555, 7.725, -3.278], [2.185, 7.725, -3.278], [-2.185, 9.27, -1.092], [-6.555, 9.27, -1.092], [-2.185, 3.09, -1.092], [-4.37, 4.635, -1.092], [-4.37, 10.816, -1.092], [0.0, 4.635, -1.092], [-4.37, 6.18, 1.092], [-8.74, 6.18, 1.092], [0.0, 6.18, 1.092], [-2.185, 7.725, 1.092], [-6.555, 7.725, 1.092], [2.185, 7.725, 1.092], [-2.185, 9.27, 3.278], [-6.555, 9.27, 3.278], [-2.185, 3.09, 3.278], [-4.37, 4.635, 3.278], [-4.37, 10.816, 3.278], [0.0, 4.635, 3.278], [-4.37, 6.18, 5.463], [-8.74, 6.18, 5.463], [0.0, 6.18, 5.463], [-2.185, 7.725, 5.463], [-6.555, 7.725, 5.463], [2.185, 7.725, 5.463], [-4.37, 4.598, 7.584], [-6.538, 9.293, 7.637], [-2.212, 9.28, 7.637], [-0.01, 4.616, 7.668], [-2.192, 3.036, 7.668], [-4.378, 10.883, 7.716], [-6.452, 7.626, 9.782], [-2.198, 7.7, 9.796], [-4.256, 6.038, 9.814], [-0.002, 6.159, 9.871], [-0.043, 0.114, 9.917], [-2.286, 1.661, 9.975], [-3.82, 3.995, 11.485], [-0.298, 4.296, 11.797], [-1.884, 9.218, 11.985], [2.244, 3.175, 12.071], [-4.108, 10.939, 12.116], [-1.426, 7.014, 13.696], [-3.128, 4.607, 13.958], [1.953, 7.405, 14.275], [-4.529, 7.179, 14.308], [-0.269, 4.276, 14.575], [-2.158, 10.265, 14.627], [-4.504, 11.886, 14.725], [-6.778, 8.833, 14.787], [2.006, 4.96, 15.87], [-0.162, 1.873, 15.875], [-6.734, 6.473, 15.879], [-4.505, 9.596, 15.914], [-2.323, 3.439, 15.942], [-4.534, 4.956, 15.964], [-0.165, 6.518, 15.978], [-2.347, 8.056, 16.003], [2.006, 7.294, 17.312], [-0.159, 8.837, 17.369], [-4.538, 11.91, 17.363], [-4.519, 7.26, 17.351], [-6.711, 8.818, 17.37], [-2.344, 5.73, 17.379], [-0.175, 4.194, 17.369], [-2.336, 10.364, 17.394], [-0.159, 1.862, 18.743], [-0.155, 6.512, 18.756], [2.033, 4.961, 18.748], [-2.353, 3.412, 18.766], [-6.725, 6.511, 18.766], [-4.524, 4.959, 18.78], [-2.343, 8.049, 18.781], [-4.539, 9.598, 18.77], [-2.341, 5.737, 20.114], [-6.715, 8.827, 20.127], [-0.161, 8.821, 20.135], [-4.532, 11.912, 20.139], [-4.53, 7.276, 20.158], [-0.161, 4.189, 20.137], [-2.343, 10.368, 20.161], [2.025, 7.279, 20.142], [-2.351, 8.049, 21.581], [2.021, 4.956, 21.541], [-4.527, 4.965, 21.581], [-0.152, 1.872, 21.534], [-0.168, 6.504, 21.56], [-4.53, 9.591, 21.553], [-2.345, 3.424, 21.569], [-6.713, 6.508, 21.561], [-0.166, 4.182, 22.975], [-4.541, 7.266, 22.991], [2.03, 7.288, 22.915], [-2.338, 10.384, 22.953], [-2.348, 5.738, 22.987], [-6.712, 8.824, 22.96], [-0.165, 8.826, 22.991], [-4.53, 11.911, 22.971]]}, "structure_relaxed_in_r2scan": {"lattice_angstrom": [[4.37, 6.18, 0.0], [-8.74, 6.18, 0.0], [-2.005, -0.951, 41.587]], "species": ["Ir", "Ir", "Ir", "Ir", "Ir", "Ir", "Ir", "Ir", "Nb", "Nb", "Ir", "Nb", "Ir", "Nb", "Ir", "Ir", "Al", "Ir", "Ir", "Ir", "Ir", "Ir", "Ir", "Ir", "Al", "Al", "Al", "Sb", "Sb", "Sb", "Al", "Sb", "Sb", "Sb", "Al", "Sb", "Al", "Al", "Sb", "Al", "Al", "Sb", "Sb", "Sb", "Al", "Al", "Al", "Al", "Sb", "Sb", "Sb", "Al", "Al", "Al", "Sb", "Sb", "Sb", "Al", "Al", "Al", "Sb", "Sb", "Sb", "Al", "Al", "Al", "Sb", "Sb", "Sb", "Al", "Al", "Al", "Sb", "Sb", "Sb", "Al", "Al", "Al", "Sb", "Sb", "Sb", "Sb", "Al", "Al", "Sb", "Al", "Sb", "Sb", "Sb", "Al", "Al", "Al", "Sb", "Sb", "Sb", "Al", "Sb", "Sb", "Sb", "Al", "Sb", "Sb", "Al", "Al", "Al", "Al", "Ir", "Ir", "Ir", "Ir", "Ir", "Ir", "Ir", "Ir", "Nb", "Ir", "Ir", "Nb", "Ir", "Ir", "Nb", "Nb", "Ir", "Ir", "Ir", "Ir", "Ir", "Ir", "Ir", "Ir", "Nb", "Nb", "Nb", "Nb", "Ir", "Ir", "Ir", "Ir", "Ir", "Ir", "Ir", "Ir", "Ir", "Ir", "Ir", "Ir", "Nb", "Nb", "Nb", "Nb", "Ir", "Ir", "Ir", "Ir"], "cartesian_positions_angstrom": [[1.835, 2.824, -17.306], [4.032, 5.928, -17.259], [1.834, 7.479, -17.248], [-2.552, 5.907, -17.198], [-2.536, 10.56, -17.216], [-0.351, 9.021, -17.198], [-0.345, 4.343, -17.199], [-4.737, 7.463, -17.2], [-0.358, 6.699, -15.89], [-4.667, 9.828, -15.889], [1.838, 5.153, -15.879], [-6.924, 6.604, -15.796], [-0.315, 2.039, -15.829], [-2.53, 3.615, -15.784], [-2.551, 8.216, -15.811], [-4.74, 5.154, -15.8], [1.792, 2.969, -14.609], [1.835, 7.456, -14.457], [3.963, 5.883, -14.415], [-0.367, 8.979, -14.341], [-4.892, 7.648, -14.319], [-2.558, 10.501, -14.337], [-0.269, 4.384, -14.336], [-2.605, 5.938, -14.26], [-0.233, 1.915, -13.305], [-0.476, 6.722, -13.164], [-4.946, 5.314, -13.158], [-2.495, 3.536, -12.786], [-2.72, 8.37, -12.725], [1.906, 5.329, -12.702], [-3.483, 11.677, -12.368], [-6.429, 7.802, -12.043], [0.299, 7.02, -10.725], [-4.564, 4.816, -10.101], [-2.135, 9.138, -9.936], [-4.246, 10.85, -9.88], [-2.526, 3.112, -9.903], [-6.445, 9.374, -9.839], [-0.082, 4.45, -9.569], [-4.419, 6.126, -7.728], [-8.691, 6.208, -7.673], [-6.52, 7.767, -7.67], [-2.156, 1.577, -7.656], [-2.211, 7.68, -7.671], [0.015, 6.194, -7.555], [-2.185, 9.27, -5.463], [-6.555, 9.27, -5.463], [-2.185, 3.09, -5.463], [-4.37, 4.635, -5.463], [-4.37, 10.816, -5.463], [0.0, 4.635, -5.463], [-4.37, 6.18, -3.278], [-4.37, 12.361, -3.278], [0.0, 6.18, -3.278], [-2.185, 7.725, -3.278], [-6.555, 7.725, -3.278], [2.185, 7.725, -3.278], [-2.185, 9.27, -1.092], [-6.555, 9.27, -1.092], [-2.185, 3.09, -1.092], [-4.37, 4.635, -1.092], [-4.37, 10.816, -1.092], [0.0, 4.635, -1.092], [-4.37, 6.18, 1.092], [-8.74, 6.18, 1.092], [0.0, 6.18, 1.092], [-2.185, 7.725, 1.092], [-6.555, 7.725, 1.092], [2.185, 7.725, 1.092], [-2.185, 9.27, 3.278], [-6.555, 9.27, 3.278], [-2.185, 3.09, 3.278], [-4.37, 4.635, 3.278], [-4.37, 10.816, 3.278], [0.0, 4.635, 3.278], [-4.37, 6.18, 5.463], [-8.74, 6.18, 5.463], [0.0, 6.18, 5.463], [-2.185, 7.725, 5.463], [-6.555, 7.725, 5.463], [2.185, 7.725, 5.463], [-4.365, 4.584, 7.562], [-6.528, 9.303, 7.626], [-2.206, 9.275, 7.631], [0.012, 4.641, 7.673], [-2.172, 3.051, 7.674], [-4.368, 10.882, 7.698], [-6.437, 7.619, 9.742], [-2.195, 7.672, 9.76], [-4.263, 6.02, 9.778], [0.02, 6.166, 9.902], [-0.03, 0.107, 9.902], [-2.272, 1.718, 10.014], [-3.918, 4.004, 11.506], [-0.251, 4.199, 11.762], [-1.949, 9.152, 11.958], [2.285, 3.099, 12.051], [-4.111, 10.939, 12.101], [-1.459, 7.013, 13.66], [-3.083, 4.661, 13.943], [1.963, 7.386, 14.313], [-4.542, 7.182, 14.362], [-0.262, 4.27, 14.547], [-2.194, 10.294, 14.653], [-4.494, 11.864, 14.716], [-6.774, 8.842, 14.794], [2.013, 4.96, 15.889], [-0.156, 1.873, 15.903], [-6.746, 6.464, 15.923], [-4.51, 9.598, 15.972], [-2.324, 3.452, 15.932], [-4.532, 4.939, 15.962], [-0.165, 6.522, 15.949], [-2.348, 8.066, 15.989], [2.007, 7.29, 17.333], [-0.161, 8.835, 17.382], [-4.544, 11.914, 17.376], [-4.523, 7.251, 17.355], [-6.714, 8.818, 17.393], [-2.337, 5.739, 17.406], [-0.177, 4.195, 17.349], [-2.338, 10.372, 17.417], [-0.168, 1.87, 18.762], [-0.158, 6.506, 18.777], [2.022, 4.961, 18.765], [-2.345, 3.414, 18.786], [-6.719, 6.511, 18.791], [-4.532, 4.962, 18.812], [-2.349, 8.05, 18.801], [-4.536, 9.592, 18.784], [-2.341, 5.735, 20.124], [-6.72, 8.829, 20.128], [-0.163, 8.821, 20.127], [-4.536, 11.91, 20.126], [-4.523, 7.275, 20.171], [-0.167, 4.195, 20.144], [-2.345, 10.364, 20.173], [2.017, 7.28, 20.151], [-2.357, 8.053, 21.585], [2.024, 4.961, 21.556], [-4.536, 4.968, 21.588], [-0.158, 1.868, 21.538], [-0.169, 6.51, 21.558], [-4.536, 9.597, 21.561], [-2.351, 3.422, 21.574], [-6.716, 6.507, 21.567], [-0.168, 4.193, 22.988], [-4.542, 7.27, 23.025], [2.017, 7.286, 22.943], [-2.346, 10.381, 22.985], [-2.356, 5.737, 22.989], [-6.717, 8.825, 22.964], [-0.168, 8.829, 23.0], [-4.532, 11.915, 22.974]]}}], "notes_on_the_results": {"notes": ["the search could add or remove atoms at the chemical potentials given, as if from a reservoir, and the interface energy includes what that gained; had the two crystals been their only source, with pure elements left over, the same cells would give 1.36 J/m², or less if those elements reacted in turn"]}, "run_times": ["structure search with the learned potential PET-MAD (154 atoms): 1,102 s on 16 vCPUs (AMD EPYC).", "r²SCAN relaxation in our DFT code (154 atoms): 160 s on 16 vCPUs (AMD EPYC).", "r²SCAN single point in our DFT code (154 atoms): 717 s on 60 vCPUs (Intel Xeon)."]}